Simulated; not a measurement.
{"formula": "CaSnO2S", "space_group": "P4mm", "property": "second-order optical susceptibility", "method": {"name": "r²SCAN perturbation theory to third order, for the electrons at low frequency with the ions held", "program": "The DFT code, with our own scripts for the figures over directions", "known_error": "In our tests on CdTe, ZnGeP₂, GaAs and ZnO, whose gaps in r²SCAN are under 1.5 eV, the largest entries were 1.2, 1.2, 1.35 and 3.2 times those measured with infrared light (ZnO's by Zu et al., arXiv:2304.14532), and a smaller entry was far rougher."}, "notes": ["The response has local fields but no excitons, and keeps r²SCAN's own gap, which is about 1.2 eV on its k-mesh, though a mesh can miss the band edges.", "d is half of χ⁽²⁾, in Voigt's notation with x, y and z along a, b and c. Symmetry, and Kleinman's at low frequency, gives the entries that aren't listed, and all change sign in the inverted crystal.", "A powder's d is Kurtz and Perry's root mean square over orientations, which ignores phase matching. The largest d is a size, without its sign.", "Where a cation has a lone pair, as Pb, Bi and Sn can, r²SCAN can greatly overstate the polar distortion, as it did in PbTiO₃ and Sn₂P₂S₆.", "The values leave out spin–orbit coupling.", "The remaining notes are on the crystal's structure and ground state.", "The gap in r²SCAN is typically 20 to 30% too narrow, by our tests."], "structure": {"cell": {"a": 3.842, "c": 5.791}, "sites": [["Ca", "1a", 0, 0, 0], ["Sn", "1b", 0.5, 0.5, 0.3708], ["O", "2c", 0.5, 0, 0.2438], ["S", "1b", 0.5, 0.5, 0.7784]], "relaxed_in": "r²SCAN", "starting_structure": "a calculated one from the Open Quantum Materials Database"}, "values": {"powder_d_pm_per_V": 9.74, "largest_d_with_pump_and_harmonic_polarised_alike_pm_per_V": 14.3, "light_polarised_for_that_d": "along c", "d_pm_per_V": {"d33": -14.3, "d31": -6.13}, "refractive_indices_for_light_polarised": {"across c": 2.05, "along c": 2.221}, "miller_ratio_pm_per_V": 0.238}, "ground_state": {"method": "r²SCAN", "program": "dft", "energy_above_hull_meV_per_atom": 22, "magnetic_order": "none"}, "notes_on_the_results": {"notes": ["Miller's ratio is the powder's d over the cube of the mean linear susceptibility. The run bounds its own numerical error at 0.03 pm/V in an entry of d."]}, "run_times": {"this_property": ["r²SCAN DFPT Raman tensors and χ⁽²⁾ with their ground state (5 atoms, 144 k-points, 847-point k-mesh for the density and further k-points of its own for the field's response): 60 s on 16 vCPUs (AMD EPYC)."]}}